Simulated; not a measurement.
{"formula": "Sr3In2F12", "space_group": "P4/mbm", "property": "effective masses", "method": {"name": "r²SCAN without spin–orbit coupling or phonons, as the bare bands' conductivity masses, averaged over each edge's carriers at 300 K", "program": "The DFT code and BoltzTraP2 26.3.1", "known_error": "We have no test on bands as narrow as its holes', whose masses depend strongly on the functional, and whose real carriers often hop as small polarons, while in our tests the electrons' masses of 12 semiconductors were 8% off HSE06's."}, "notes": ["A carrier's mass is the harmonic mean over directions.", "The distance to the next band is the least at one k-point, among the states within 0.1 eV of the edge.", "Coordinates of k are in the reciprocal axes of the conventional cell.", "The remaining notes are on the crystal's structure and ground state.", "The gap of a halide in r²SCAN is typically 25 to 35% too narrow, by our tests."], "values": {"electron_mass_mₑ": 0.59, "electron_masses_by_direction_mₑ": {"in the ab plane": 0.58, "along c": 0.6}, "electron_density_of_states_mass_mₑ": 0.58, "effective_density_of_conduction_states_at_300_K_per_cm3": 1.1e+19, "conduction_bottom_at": "Γ", "distance_to_the_next_conduction_band_eV": 1.24, "hole_mass_mₑ": 24, "hole_masses_by_direction_mₑ": {"in the ab plane": 40, "along c": 14}, "hole_density_of_states_mass_mₑ": 24, "effective_density_of_valence_states_at_300_K_per_cm3": 3e+21, "valence_top_at": "near k = (0.25, 0.25, 0.5)", "distance_to_the_next_valence_band_eV": 0.0}, "structure": {"cell": {"a": 9.121, "c": 5.453}, "sites": [["Sr", "2a", 0, 0, 0], ["Sr", "4h", 0.1786, 0.6786, 0.5], ["In", "4g", 0.3647, 0.8647, 0], ["F", "4f", 0, 0.5, 0.2384], ["F", "4g", 0.1949, 0.6949, 0], ["F", "16l", 0.0587, 0.2162, 0.264]], "relaxed_in": "r²SCAN", "starting_structure": "a calculated one from the Open Quantum Materials Database"}, "ground_state": {"method": "r²SCAN", "program": "dft", "energy_above_hull_meV_per_atom": 16, "magnetic_order": "none"}, "run_times": {"this_property": ["r²SCAN single point with band energies, 5 runs (34 atoms, 24 k-points): from 11 s (bands at 24 k-points) to 72 s (bands at 320 k-points) on 16 vCPUs (AMD EPYC), summing to 2.9 min.", "BoltzTraP2, band interpolation and Boltzmann transport (34 atoms, 16 bands, 168 irreducible k-points): 6 s on 4 vCPUs (AMD EPYC).", "Together these used 46 vCPU-minutes."]}}